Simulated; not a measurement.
{"formula": "BaSrH3Br", "space_group": "P3m1", "property": "band gap", "method": {"name": "HSE06, without phonons or spin–orbit coupling, but for the values that name the coupling", "program": "dft", "known_error": "In our tests on 150 semiconductors to which it gave 1 to 4 eV, HSE06 missed the measured gap by 0.3 eV on average, and was up to about 1 eV too narrow in ionic ones."}, "values": {"band_gap_eV": 3.03, "gap_type": "indirect", "valence_top_at": "A", "conduction_bottom_at": "L", "least_direct_gap_eV": 3.22, "least_direct_gap_at": "A", "band_gap_with_spin_orbit_eV": 3.03}, "structure": {"cell": {"a": 4.307, "c": 7.462}, "sites": [["Ba", "1a", 0, 0, 0], ["Sr", "1b", "1/3", "2/3", 0.3884], ["H", "1a", 0, 0, 0.3575], ["H", "1b", "1/3", "2/3", 0.061], ["H", "1c", "2/3", "1/3", 0.199], ["Br", "1c", "2/3", "1/3", 0.6834]], "relaxed_in": "r²SCAN", "starting_structure": "a calculated one from the Open Quantum Materials Database"}, "ground_state": {"method": "r²SCAN", "program": "dft", "energy_above_hull_meV_per_atom": 29, "band_gap_eV": 2.6, "magnetic_order": "none"}, "notes_on_the_results": {"notes": ["Spin–orbit coupling doesn't change the gap in r²SCAN on this structure, and so is taken not to change HSE06's."]}, "run_times": {"this_property": ["HSE06 single point with band energies (6 atoms, 81 k-points, bands at 3 k-points): 12 s on 16 vCPUs (Intel Xeon).", "r²SCAN+SOC single point with band energies (6 atoms, 81 k-points, with a search for the band edges over many further k-points): 14 s on 16 vCPUs (Intel Xeon).", "Together these used 6.9 vCPU-minutes.", "Of these, the runs added for a study of the band edges with spin–orbit coupling (methods run: r²SCAN+SOC) used 3.7 vCPU-minutes.", "A calculation may also rest on runs that weren't added for it."]}}